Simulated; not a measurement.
{"formula": "RuIn3", "space_group": "P4_2/mnm", "property": "relaxed structure and ground state", "method": {"name": "PBE0", "program": "dft", "in_general": "The crystal is relaxed with density functional theory in a plane-wave PAW code, using PBE0, a hybrid functional with a quarter of exact exchange, with spin. DFT starts from a learned potential's guess (PET-MAD or PET-OMat) where that lies near the starting structure, and from the starting structure too where the guess goes far. A few collinear magnetic orders are tried wherever a moment survives, and the relaxation keeps the starting symmetry unless such an order lowers it. All this is at 0 K, for perfectly ordered crystals, without zero-point energy, spin–orbit coupling, a Hubbard U or long-range dispersion forces. Here r²SCAN relaxes each crystal first and searches its magnetic orders. PBE0 then relaxes it again on a coarser k-mesh, and its energy is corrected to the usual mesh by the change that r²SCAN shows between the two. In HSE06, where we tested it, that leaves an error of about 2 meV per atom in an insulator, and up to 20 in a metal. Where both functionals give a crystal no moments and a gap of over 0.15 eV, and r²SCAN shows that the coarser mesh displaces its structure, that is corrected in the same way.", "caveats": ["Here k is in the reciprocal axes of the conventional cell. PBE0 is meant for wide gaps. In our tests, those that it put under 5 eV were 0.5 eV too wide on average, though ZnO's and AgCl's were a little too narrow."]}, "values": {"volume_Å3_per_atom": 22.29, "density_g_per_cm3": 8.3, "formation_energy_eV_per_atom": -0.337, "band_gap_eV": 1.13, "least_direct_gap_eV": 1.69, "magnetic_order": "none"}, "structure": {"cell": {"a": 7.005, "c": 7.266}, "sites": [["Ru", "4f", 0.1557, 0.1557, 0], ["In", "4c", 0, 0.5, 0], ["In", "8j", 0.345, 0.345, 0.2632]], "relaxed_in": "PBE0", "starting_structure": "a calculated one from the Materials Project", "before_relaxation": {"space_group": "P4_2/mnm", "cell": {"a": 7.029, "c": 7.314}, "sites": [["Ru", "4f", 0.1559, 0.1559, 0], ["In", "4c", 0, 0.5, 0], ["In", "8j", 0.3447, 0.3447, 0.2635]]}}, "notes_on_the_results": {"notes": ["Relaxed RuIn₃: space group P4_2/mnm, 16 atoms in the primitive cell, 22.29 Å³ per atom, 8.30 g/cm³", "Neighbours: Ru has 8 In (2 at 2.65, 2 at 2.68 and 4 at 2.77 Å) and 1 Ru at 3.08 Å. In1 has 2 Ru at 2.65 Å (180° apart) and 8 In (4 at 3.16 and 4 at 3.27 Å). In2 has 3 Ru (1 at 2.68 and 2 at 2.77 Å) and 6 In at 3.07 to 3.44 Å.", "Formation energy: −0.337 eV per atom, from hcp Ru (space group P6_3/mmc) and tetragonal In (space group I4/mmm).", "Magnetism: no moments. No lower state with moments came from a search in r²SCAN, or from a start with high spins in PBE0.", "r²SCAN had relaxed the crystal to 22.50 Å³ per atom.", "Band gap (PBE0): 1.13 eV, indirect, from a point near k = (0.46, 0.42, 0.5) to a point near k = (0, 0, 0.4). The least direct gap is 1.69 eV, at a point near k = (0.46, 0.42, 0.5). On this structure r²SCAN's gap is 0.37 eV, and its least direct gap is 0.77 eV. Here k is in the reciprocal axes of the conventional cell. PBE0 is meant for wide gaps. In our tests, those that it put under 5 eV were 0.5 eV too wide on average, though ZnO's and AgCl's were a little too narrow."]}, "run_times": {"this_calculation": ["r²SCAN single point, 5 runs (16 atoms): from 5 s (3×3×3 k-mesh) to 16 s (36 k-points, spin-polarised) on 4 vCPUs (AMD EPYC), summing to 63 s.", "r²SCAN relaxation (16 atoms, 48 k-points, 4 steps): 18 s on 4 vCPUs (AMD EPYC).", "PBE0 single point, 3 runs (16 atoms): from 24 s (54 k-points) to 56 s (3×3×3 k-mesh, spin-polarised) on 16 vCPUs (AMD EPYC), summing to 2.0 min.", "PBE0 single point (16 atoms, 3×3×3 k-mesh, spin-polarised): 3.6 min on 16 vCPUs (AMD EPYC).", "PBE0 relaxation (16 atoms, 3×3×3 k-mesh, 5 steps): 72 s on 16 vCPUs (Intel Xeon).", "r²SCAN single point with band energies, 2 runs (16 atoms, 5×5×5 k-mesh): 10 s (bands at 34 k-points) and 20 s (bands at 58 k-points) on 16 vCPUs (Intel Xeon).", "r²SCAN single point with band energies (16 atoms, 5×5×5 k-mesh, bands at 20 k-points): 12 s on 4 vCPUs (AMD EPYC).", "PBE0 single point with band energies (16 atoms, 54 k-points, bands at 7 k-points): 52 s on 16 vCPUs (AMD EPYC).", "Together these used 2.3 vCPU-hours."]}}